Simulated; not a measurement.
{"formula": "Ba3IrO7", "space_group": "P4/mbm", "property": "surface energy and work function", "of": {"face": "(0 0 1)", "termination": "half a plane of Ba2O, with 2 O at 1.49 Å beneath it as cut"}, "method": {"name": "r²SCAN on a slab", "program": "dft", "known_error": "In our r²SCAN tests on four faces of Fe and Ni, work functions were 0.25 to 1.0 eV too low, and Fe's mean surface energy matched measurement; other magnets' are untested."}, "notes": ["The slab was started in the crystal's magnetic order, and no other was tried at the face.", "The surface stress is rough: in our test on one face of a metal, it went from 0.8 to 1.9 N/m with the mesh and the thickness.", "The moments are sizes, for each element's outermost atoms, however deep those lie. Each is within a sphere whose radius is about 0.4 of its atom's shortest bond, so a change in that bond at the face changes the value by that alone.", "The cut leaves half of one plane on each side, and a face that ends in a whole plane can have very different values.", "The cut breaks 35.9 Ba–O (2.67 to 2.87 Å) bonds per nm², for the two new faces together.", "The slab is bare and stoichiometric. A learned potential (PET-OMat) chose its cut and starting positions, from which r²SCAN relaxed it. A reconstruction may have been missed, and no other thickness was tried.", "The values leave out spin–orbit coupling.", "The remaining notes are on the crystal's structure and ground state.", "Without a U, r²SCAN can turn an insulating oxide or halide with moments into a metal.", "The magnetic orders were compared without spin–orbit coupling, which is strong on Ir, and can change which is lowest.", "r²SCAN can give a metal moments that are too large, or that the real one lacks, and can choose the wrong order."], "caution": "The crystal's structure or ground state is in some doubt; see the notes after the results.", "structure": {"cell": {"a": 7.833, "c": 5.663}, "sites": [["Ba", "2a", 0, 0, 0], ["Ba", "4h", 0.1833, 0.6833, 0.5], ["Ir", "2d", 0, 0.5, 0], ["O", "2b", 0, 0, 0.5], ["O", "4g", 0.1701, 0.6701, 0], ["O", "8k", 0.3829, 0.8829, 0.2364]], "relaxed_in": "r²SCAN", "starting_structure": "a calculated one from the Alexandria database", "slab": {"atoms": 44, "thickness_A": 11.3, "surface_cell": {"a": 7.83, "b": 7.83, "gamma": 90.0}}}, "values": {"surface_energy_J_per_m2": 0.95, "work_function_eV": 2.69, "tensile_surface_stress_averaged_over_directions_N_per_m": 0.1, "outer_atoms_move_out_from_slab_middle_A": {"Ba": -0.26, "O": -0.47}, "moment_within_spheres_of_topmost_atoms_μB": {"Ir": {"least": 0.22, "greatest": 0.53}}, "their_moment_within_spheres_in_the_crystal_μB": {"Ir": 0.43}}, "ground_state": {"method": "r²SCAN", "program": "dft", "energy_above_hull_meV_per_atom": 112, "magnetic_order": "ferromagnetic", "kind_of_order_is_decided_in_this_method": false}, "notes_on_the_results": {"notes": ["Another cut of this face gives 0.91 J/m², as the mean of its two sides.", "Another cut of this face gives 0.81 J/m², as the mean of its two sides.", "The remaining notes are on the crystal's structure and ground state.", "The magnetic order is undecided, since the lowest states are too close to rank with confidence."]}, "run_times": {"this_property": ["The learned potential PET-OMat, first guess at the structure, which DFT may not use (22 atoms): 13 s on 4 vCPUs (Intel Xeon).", "The learned potential PET-OMat, screening and relaxations of candidate slabs, 6 runs: from 8 s (at most 96 atoms) to 11 min (at most 96 atoms, 9 faces) on 16 vCPUs, summing to 31 min.", "r²SCAN relaxation in a fixed cell, 5 runs (spin-polarised, cell with vacuum): from 85 s (44 atoms, 25 k-points, 6 steps) to 11 min (110 atoms, 10 k-points, 11 steps) on 16 vCPUs (AMD EPYC), summing to 23 min.", "r²SCAN single point, 8 runs (spin-polarised): from 35 s (22 atoms, 588 k-points) to 11 min (110 atoms, 21 k-points, cell with vacuum) on 16 vCPUs, summing to 26 min.", "Together these used 21 vCPU-hours.", "These runs were for 5 cuts of its faces together."]}}